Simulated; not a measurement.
{"formula": "CaTiOsO6", "space_group": "C2", "property": "altermagnetism and spin splitting", "method": {"name": "r²SCAN", "program": "dft", "known_error": "Its classing of a given order agreed with a second analysis for all 137 antiferromagnets in our tests, so it is as sure as the calculated order and structure."}, "notes": ["These values belong to the calculated collinear order, which may well not be the real one, and another order would have others.", "The values leave out spin–orbit coupling.", "The remaining notes are on the crystal's structure and ground state.", "The magnetic orders were compared without spin–orbit coupling, which is strong on Os, and can change which is lowest.", "r²SCAN can choose the wrong magnetic order, or give one to a crystal that really has none."], "caution": "The crystal's structure or ground state is in some doubt; see the notes after the results.", "structure": {"cell": {"a": 11.178, "b": 8.794, "c": 5.172, "beta": 116.77}, "sites": [["Ca", "2a", 0, 0, 0], ["Ca", "2b", 0, 0.4749, 0.5], ["Ti", "4c", 0.2384, 0.815, 0.7552], ["Os", "4c", 0.2431, 0.6545, 0.2538], ["O", "4c", 0.1366, 0.6651, 0.8242], ["O", "4c", 0.1403, 0.8022, 0.3181], ["O", "4c", 0.1455, 0.4859, 0.275], ["O", "4c", 0.1461, 0.9892, 0.7821], ["O", "4c", 0.1466, 0.2912, 0.8278], ["O", "4c", 0.1499, 0.1706, 0.3363]], "relaxed_in": "r²SCAN", "starting_structure": "a calculated one, made by putting other elements into a structure from the Materials Project or the Crystallography Open Database and relaxing it with the learned potential PET-OMat"}, "values": {"is_altermagnet": false, "largest_spin_moment_within_a_sphere_μB": 0.82}, "ground_state": {"method": "r²SCAN", "program": "dft", "energy_above_hull_meV_per_atom": 42, "magnetic_order": "antiferromagnetic"}, "notes_on_the_results": {"notes": ["In the calculated order, spins are parallel out to 5.05 Å, and opposed in all of the Os–Os pairs at 5.13 Å and in all at 5.17 Å. The real crystal's pattern can be another.", "It isn't an altermagnet, since a translation takes one spin's atoms to the other's, which makes the two spins' bands the same at every k-point. None of the orders that were searched is one.", "The remaining notes are on the crystal's structure and ground state.", "The crystal's relaxation began in space group P312 with 9 atoms in the primitive cell, and didn't keep that symmetry.", "Against the structure on which the magnetic orders were first compared, the lowest one's relaxation strains the crystal by up to 1.4% and shifts atoms by up to 0.15 Å.", "The ground state's band edges weren't searched for again with spin–orbit coupling, so its gap with that may be too wide.", "Without a U, the gap in r²SCAN of a compound with moments on an open d shell can be several times too narrow."]}}